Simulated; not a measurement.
{"formula": "BaSrMgSb2", "space_group": "Cmc2_1", "property": "orbital make-up of the electronic states", "method": {"name": "r²SCAN+rVV10, with Löwdin's projections of the states", "program": "our DFT code", "known_error": "In our tests on 61 crystals, our DFT code and VASP agreed within 0.05 eV on a centre and 1 point on a share nine times in ten, but another choice of orbitals often changes a share by 10 to 60% of itself, and typically moves a centre by 0.1 eV, or by 0.3 for an early metal's d and 0.7 for a metal's p."}, "notes": ["Our DFT code projects the states on free atoms' orbitals, made orthogonal by Löwdin's method, and our own script averages over energy, so counts and shares are approximate.", "A shell's centre is the mean energy of the middle 80% of its filled states, over all its element's atoms, and its marks are the means around their 10% and 90% points. Its count includes its share of the bonds, so a formally empty shell has one too.", "Energies are from the valence-band top, and states are counted down to −17 eV. A shell may have gaps between its marks, so its centre is a mean and needn't be a level. Weight in a distant band can pull a mark far out, and the centre too.", "The shares of the highest filled and the lowest empty state are means over any states that are degenerate with them. Those within 0.3 eV can differ, since a flatter band nearby can outweigh that state.", "The rest of the states lies in shells that aren't named, such as most elements' outer s, or in no orbital, as between the atoms. Most metals' empty p shells aren't projected on, so their neighbours' counts and shares take in part of that weight.", "The empty d shells of Ba and Sr are projected on for the shares, and not for the counts.", "The d shells of Ba and Sr are wide enough to take in part of the neighbours' states, so their weight in the filled states can be too high.", "These states are calculated without spin–orbit coupling, which would split Ba 5p and Sb 5p.", "The remaining notes are on the crystal's structure and ground state.", "Without spin–orbit coupling, a narrow gap in r²SCAN+rVV10 of a compound of Sb, Te, Hg or Tl can be too wide as well as too narrow.", "With spin–orbit coupling a gap in r²SCAN+rVV10 is usually too narrow, so it needn't be nearer the real one than the gap without."], "structure": {"cell": {"a": 4.859, "b": 18.619, "c": 7.819}, "sites": [["Ba", "4a", 0, 0.2013, 0], ["Sr", "4a", 0, 0.0248, 0.3027], ["Mg", "4a", 0, 0.4072, 0.1441], ["Sb", "4a", 0, 0.1652, 0.5544], ["Sb", "4a", 0, 0.4401, 0.5157]], "relaxed_in": "r²SCAN+rVV10", "starting_structure": "a calculated one, made by putting other elements into a structure from the Materials Project or the Crystallography Open Database and relaxing it with the learned potential PET-OMat"}, "values": {"filled_shells": {"Ba 5p": {"electrons_per_atom": 6.0, "centre_eV": -13.65, "lower_mark_eV": -13.7, "upper_mark_eV": -13.6}, "Sb 5s": {"electrons_per_atom": 1.8, "centre_eV": -8.42, "lower_mark_eV": -8.8, "upper_mark_eV": -7.5}, "Sb 5p": {"electrons_per_atom": 4.9, "centre_eV": -1.49, "lower_mark_eV": -2.9, "upper_mark_eV": -0.7}}, "shares_within_0.3_eV_of_the_valence_band_top_percent": {"Sb 5p": 84, "Sr 4d": 7, "Ba 5d": 6, "the rest": 3}, "shares_within_0.3_eV_of_the_conduction_band_bottom_percent": {"Ba 5d": 48, "Sr 4d": 31, "Sb 5p": 5, "Sb 5s": 1, "the rest": 15}, "shares_of_the_highest_filled_state_percent": {"Sb 5p": 87, "Sr 4d": 7, "Ba 5d": 2, "the rest": 4}, "shares_of_the_lowest_empty_state_percent": {"Ba 5d": 48, "Sr 4d": 33, "Sb 5p": 2, "Sb 5s": 1, "the rest": 16}}, "ground_state": {"method": "r²SCAN+rVV10", "program": "our DFT code", "energy_above_hull_meV_per_atom": 0, "magnetic_order": "none"}, "notes_on_the_results": {"notes": ["The highest energy at which Ba 5p holds most of the states is −13.51 eV, and the next band begins 4.30 eV above that."]}, "run_times": {"this_property": ["Our DFT code, r²SCAN+rVV10 single point with density of states, 2 runs (10 atoms, 144 k-points, 1,008-point k-mesh for the density of states): 62 s to 2.4 min each on 16 vCPUs.", "Of these, the runs added for the analysis of the shells (methods run: r²SCAN+rVV10) used 17 vCPU-minutes.", "Of these, the runs added for the analysis of the band edges (methods run: r²SCAN+rVV10) used 39 vCPU-minutes.", "A calculation may also rest on runs that weren't added for it."]}}